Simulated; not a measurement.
{"formula": "Sc4SeS2", "space_group": "R-3m", "property": "surface energy and work function", "of": {"face": "(0 0 0 1)", "termination": "Sc, with S at 1.47 Å beneath it as cut"}, "method": {"name": "r²SCAN on a slab", "program": "dft", "known_error": "In our r²SCAN tests, work functions were 0.2 eV too low on average and up to 0.7 (37 faces of 16 crystals), and five elements' mean surface energies within 21% of measurement; compounds' are untested."}, "notes": ["The surface stress is rough: in our test on one face of a metal, it went from 0.8 to 1.9 N/m with the mesh and the thickness.", "The cut breaks 25.8 Sc–Sc (3.36 Å) bonds per nm², for the two new faces together.", "The slab is bare and stoichiometric. A learned potential (PET-OMat) chose its cut and starting positions, from which r²SCAN relaxed it. A reconstruction may have been missed, and no other thickness was tried."], "values": {"surface_energy_J_per_m2": 1.33, "work_function_eV": 4.03, "tensile_surface_stress_averaged_over_directions_N_per_m": 0.6, "outer_atoms_move_out_from_slab_middle_A": {"Sc": -0.07}}, "structure": {"cell": {"a": 3.664, "c": 35.756}, "sites": [["Sc", "6c", 0, 0, 0.1302], ["Sc", "6c", 0, 0, 0.2841], ["Se", "3a", 0, 0, 0], ["S", "6c", 0, 0, 0.4223]], "relaxed_in": "r²SCAN", "starting_structure": "a calculated one from the Alexandria database", "slab": {"atoms": 7, "thickness_A": 11.9, "surface_cell": {"a": 3.66, "b": 3.66, "gamma": 120.0}}}, "ground_state": {"method": "r²SCAN", "program": "dft", "energy_above_hull_meV_per_atom": 33, "magnetic_order": "none"}, "notes_on_the_results": {"notes": ["Another cut of this face gives 1.16 J/m²."]}, "run_times": {"this_property": ["The learned potential PET-OMat, first guess at the structure, which DFT may not use (7 atoms): 9 s on 4 vCPUs (Intel Xeon).", "The learned potential PET-OMat, screening and relaxations of candidate slabs, 3 runs (at most 112 atoms): from 30 s (1 face) to 2.3 min (15 faces) on 16 vCPUs, summing to 3.6 min.", "r²SCAN relaxation in a fixed cell, 2 runs (cell with vacuum): 5 s (7 atoms, 100 k-points, 4 steps) and 28 s (28 atoms, 30 k-points, 5 steps) on 16 vCPUs (AMD EPYC).", "r²SCAN single point, 2 runs: 53 s (28 atoms, 60 k-points, cell with vacuum) and 64 s (7 atoms, 1,500 k-points) on 16 vCPUs (Intel Xeon).", "r²SCAN single point, 3 runs (7 atoms): from 11 s (225 k-points, cell with vacuum) to 77 s (1,575 k-points) on 4 vCPUs (AMD EPYC), summing to 2.1 min.", "r²SCAN single point, 3 runs: from 13 s (14 atoms, 135 k-points, cell with vacuum) to 94 s (28 atoms, 75 k-points, cell with vacuum) on 16 vCPUs (AMD EPYC), summing to 2.5 min.", "r²SCAN relaxation in a fixed cell, 2 runs (cell with vacuum): 22 s (14 atoms, 60 k-points, 4 steps) and 84 s (28 atoms, 30 k-points, 5 steps) on 16 vCPUs (AMD EPYC).", "Together these used 2.9 vCPU-hours.", "These runs were for 4 cuts of its faces together."]}}